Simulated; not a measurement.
{"formula": "BaAlBO4", "space_group": "Cm", "property": "refractive index and optical absorption", "method": {"name": "r²SCAN by independent particles, moved to HSE06's gap, without excitons, local fields, phonons or spin–orbit coupling", "program": "dft", "known_error": "In our tests on 54 crystals with direct gaps over 1.2 eV, it missed the refractive index measured below the gap by 3% on average, while Abbe numbers were about a quarter too high, and absorption near the edge was often only half the measured."}, "notes": ["The onsets share the error of HSE06's gap. In our tests on 19 crystals other than halides to which it gave over 6 eV, HSE06 missed the measured gap, mostly an edge of absorption, by 0.65 eV on average, and was usually too narrow.", "The remaining notes are on the crystal's structure and ground state.", "The gap in r²SCAN is typically 20 to 30% too narrow, by our tests."], "structure": {"cell": {"a": 8.806, "b": 5.204, "c": 5.036, "beta": 124.73}, "sites": [["Ba", "2a", 0, 0, 0], ["Al", "2a", 0.4825, 0, 0.4853], ["B", "2a", 0.7306, 0, 0.2335], ["O", "2a", 0.5665, 0, 0.2445], ["O", "2a", 0.6664, 0, 0.8917], ["O", "4b", 0.3439, 0.2695, 0.3984]], "relaxed_in": "r²SCAN", "starting_structure": "a calculated one, made by putting other elements into a structure from the Materials Project or the Crystallography Open Database and relaxing it with the learned potential PET-OMat"}, "values": {"refractive_index_at_long_wavelengths": 1.67, "electronic_permittivity": 2.78, "refractive_index_at_589_nm": 1.68, "refractive_index_at_589_nm_by_polarisation": {"at 7° from c": 1.67, "along b": 1.69, "nearly perpendicular to the bc plane": 1.69}, "birefringence_at_long_wavelengths": 0.018, "birefringence_at_589_nm": 0.019, "abbe_number": 65, "onset_of_direct_absorption_at_1_per_μm_eV": 6.99, "onset_above_band_gap_eV": 0.93, "onset_of_direct_absorption_at_10_per_μm_eV": 7.51, "direct_absorption_at_589_nm_per_μm": 0, "efficiency_of_an_ideal_solar_cell_0.5_μm_thick_by_direct_absorption_percent": 0.0}, "ground_state": {"method": "r²SCAN", "program": "dft", "energy_above_hull_meV_per_atom": 26, "magnetic_order": "none"}, "notes_on_the_results": {"notes": ["Every transition is moved up by 1.13 eV, which makes the least direct gap 6.10 eV, as in HSE06. The band gap in HSE06 is 6.06 eV, and without phonons nothing is absorbed between the two.", "The transition across r²SCAN's least direct gap, at Γ, is forbidden or nearly so: its Kane energy 2|p|²/m is under 0.01 eV. The first transition at that point whose mean Kane energy is 1 eV or more lies 1.27 eV higher.", "Direct absorption that is under 1 per μm, but can still matter in a thick piece, begins at the least direct gap of 6.10 eV.", "Some polarisation reaches 1 per μm at 6.91 eV, and at 7.05 eV all of them do, a spread of 0.14 eV. The first polarisation lies along b and the last along c, 90° apart.", "Up to 13 eV, the mean ε₂, smoothed, has peaks of 1.2 at 8.2 eV, 3.8 at 9.3 eV, 2.9 at 10.4 eV and 3.1 at 11.2 eV."]}, "run_times": {"this_property": ["HSE06 single point with band energies (7 atoms, 60 k-points, bands at 5 k-points): 13 s on 16 vCPUs (AMD EPYC).", "r²SCAN single point with independent-particle optics, 2 runs (7 atoms, 192 k-points): 14 s (1 k-point for the optics, 19 empty bands) and 11 min (27 empty bands) on 4 vCPUs.", "Together these used 48 vCPU-minutes."]}}